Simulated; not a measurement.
{"formula": "Sc3Cu8Ag", "space_group": "P3m1", "property": "relaxed structure and formation energy", "method": {"name": "r²SCAN", "program": "dft", "known_error": "On alloys and other crystals with few anions or none in our tests, it missed measured formation enthalpies by 0.05 eV per atom and volumes by 1.5% on average. Its competing phases and elements may have used any of our builds. Put on one zero, their energies agreed within 0.13 meV per atom in nine of ten, but about one magnetic run in fifty ended in another state."}, "notes": ["A learned potential took the relaxation's first steps, and DFT finished it. No distortion of lower symmetry was looked for, except any that an order of spins or orbitals brings, so the crystal may be unstable against one.", "The hull is built from a list of measured and predicted phases of these elements, in the same method. Most of those were relaxed by a learned potential and then loosely by DFT, which in a few left the potential's cell as it was.", "In our tests the cohesive energies of 22 transition metals missed by 0.4 eV per atom on average, and a compound carries its elements' errors in proportion.", "The states at the Fermi level are averaged over about 0.1 eV.", "A label such as Sc1 counts that element's sites, in the structure's order.", "The formation energy is relative to hcp Sc (ferromagnetic in r²SCAN, unlike the real metal; the moments lower that metal by about 40 meV per Sc atom), fcc Cu and fcc Ag.", "Our list of phases has no other structure of this formula, so none was compared."], "values": {"formation_energy_eV_per_atom": -0.222, "energy_above_hull_meV_per_atom": 9, "cohesive_energy_eV_per_atom": 4.06, "band_gap_eV": 0.0, "states_at_fermi_level_per_eV_per_atom": 0.68, "unenhanced_sommerfeld_coefficient_mJ_per_K2_per_mol_of_atoms": 1.6, "density_g_per_cm3": 7.26, "volume_Å3_per_atom": 14.32, "magnetic_order": "none", "dimensions_of_bonding": 3, "is_polar": true, "nearest_neighbours_Å": {"Cu–Cu": 2.44, "Sc–Cu": 2.78, "Cu–Ag": 2.85}, "neighbours": {"Sc1": "12 Cu (3 at 2.78, 3 at 2.88 and 6 at 2.99 Å), 3 Ag at 2.96 Å and 1 Sc at 3.16 Å", "Sc2": "12 Cu (6 at 2.88, 3 at 2.90 and 3 at 2.93 Å) and 4 Sc (3 at 3.12 and 1 at 3.16 Å)", "Sc3": "12 Cu (6 at 2.80, 3 at 2.95 and 3 at 3.06 Å), 1 Ag at 2.91 Å and 3 Sc at 3.12 Å", "Cu1": "6 Cu (3 at 2.46 and 3 at 2.50 Å) and 6 Sc (3 at 2.90 and 3 at 2.95 Å) [icosahedron]", "Cu2": "6 Cu (3 at 2.48 and 3 at 2.50 Å), 3 Sc at 2.88 Å and 3 Ag at 2.89 Å [icosahedron]", "Cu3": "6 Cu at 2.44 to 2.51 Å, 1 Ag at 2.85 Å and 5 Sc (2 at 2.88, 2 at 2.99 and 1 at 3.06 Å) [icosahedron]", "Cu4": "6 Cu (2 at 2.47, 3 at 2.48 and 1 at 2.50 Å), 4 Sc (1 at 2.78, 2 at 2.80 and 1 at 2.93 Å) and 2 Ag at 2.94 Å [icosahedron]", "Ag": "12 Cu (3 at 2.85, 3 at 2.89 and 6 at 2.94 Å) and 4 Sc (1 at 2.91 and 3 at 2.96 Å)"}, "lowest_mixture_of_other_formulas": [{"formula": "Sc2Cu7", "space_group": "C2/m", "share_of_atoms": 0.75, "formation_energy_eV_per_atom": -0.219, "structure_is_from": "our own calculations"}, {"formula": "ScAg2", "space_group": "I4/mmm", "share_of_atoms": 0.125, "formation_energy_eV_per_atom": -0.292, "structure_is_from": "the Materials Project"}, {"formula": "ScCu2", "space_group": "I4/mmm", "share_of_atoms": 0.125, "formation_energy_eV_per_atom": -0.245, "structure_is_from": "the Materials Project"}], "energy_above_that_mixture_meV_per_atom": 9}, "structure": {"cell": {"a": 4.948, "c": 8.105}, "sites": [["Sc", "1a", 0, 0, 0], ["Sc", "1a", 0, 0, 0.3894], ["Sc", "1b", "1/3", "2/3", 0.543], ["Cu", "1c", "2/3", "1/3", 0.4528], ["Cu", "1c", "2/3", "1/3", 0.956], ["Cu", "3d", 0.4975, 0.5025, 0.2074], ["Cu", "3d", 0.8339, 0.1661, 0.7057], ["Ag", "1b", "1/3", "2/3", 0.9021]], "relaxed_in": "r²SCAN", "before_relaxation": {"source": "a calculated one from the Alexandria database", "space_group": "P3m1", "cell": {"a": 5.022, "c": 8.137}, "sites": [["Sc", "1a", 0, 0, 0], ["Sc", "1a", 0, 0, 0.3898], ["Sc", "1b", "1/3", "2/3", 0.542], ["Cu", "1c", "2/3", "1/3", 0.4532], ["Cu", "1c", "2/3", "1/3", 0.9561], ["Cu", "3d", 0.4971, 0.5029, 0.2082], ["Cu", "3d", 0.8344, 0.1656, 0.705], ["Ag", "1b", "1/3", "2/3", 0.9022]]}}, "notes_on_the_results": {"notes": ["The relaxed crystal is itself among the listed phases, one from Alexandria.", "No lower state came from starting with parallel or opposed spins."]}, "run_times": {"relaxation_and_ground_state": ["The learned potential PET-MAD, first guess at the structure, which DFT may not use (12 atoms): 16 s on 4 vCPUs (AMD EPYC).", "r²SCAN single point, 8 runs (12 atoms): from 8 s (288 k-points, light settings) to 76 s (240 k-points, spin-polarised, light settings) on 4 vCPUs, summing to 4.0 min.", "r²SCAN single point, 4 runs (24 atoms, spin-polarised, light settings): from 24 s to 43 s (both of those: 144 k-points) on 16 vCPUs, summing to 2.4 min.", "r²SCAN relaxation (12 atoms, 288 k-points, 4 steps): 24 s on 4 vCPUs (Intel Xeon 6975P-C).", "r²SCAN single point with band energies (12 atoms, 320 k-points, bands at 173 k-points): 19 s on 16 vCPUs (AMD EPYC).", "Together these used 62 vCPU-minutes."]}}